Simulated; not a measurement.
{"formula": "Sc3CoAu", "space_group": "Fmmm", "property": "plasma frequency and Fermi velocity", "method": {"name": "r²SCAN", "program": "The DFT code and BoltzTraP2 26.3.1", "known_error": "In our tests on 28 metals, its plasma frequencies missed the measured ones by 13% in the median and were mostly too high, most of all in the magnets Fe and FeSn, at 1.7 and 2.6 times the measured."}, "notes": ["BoltzTraP2 interpolated the bands from 640 irreducible k-points. The sums over the Fermi surface are at 300 K, without spin–orbit coupling. The plasma frequency is Drude's, unscreened. All electrons are taken to have one mean free path λ, which isn't calculated. Correlations that make electrons heavier are left out.", "These are the figures of the magnetic order that is given, and can change much with that order.", "The remaining notes are on the crystal's structure and ground state.", "r²SCAN puts the magnetic metals Cr, Fe and Co too low in energy beside many of their compounds, so one that has been made can seem unstable, most of all where that element is among its competing phases.", "r²SCAN can give a metal moments that are too large, or that the real one lacks, and can choose the wrong order."], "values": {"plasma_frequency_eV": 2.38, "rms_fermi_velocity_1e5_m_per_s": 2.58, "resistivity_times_mean_free_path_1e-16_ohm_m2": 24.3, "lowest_plasma_frequency_eV": 1.82, "highest_plasma_frequency_eV": 2.79, "resistivity_times_mean_free_path_along_best_axis_1e-16_ohm_m2": 20.9, "resistivity_times_mean_free_path_along_worst_axis_1e-16_ohm_m2": 35.1}, "structure": {"cell": {"a": 5.842, "b": 8.904, "c": 14.689}, "sites": [["Sc", "8i", 0, 0, 0.1958], ["Sc", "16m", 0, 0.1891, 0.3913], ["Co", "8f", 0.25, 0.25, 0.25], ["Au", "8g", 0.2246, 0, 0]], "relaxed_in": "r²SCAN", "starting_structure": "a calculated one from the Alexandria database"}, "ground_state": {"method": "r²SCAN", "program": "dft", "energy_above_hull_meV_per_atom": 144, "magnetic_order": "antiferromagnetic"}, "notes_on_the_results": {"notes": ["The plasma frequency is 2.79 eV along a, 2.42 along c and 1.82 along b, with a root mean square of 2.38. On their own k-mesh, these sums have 0.62 states per eV and atom at the Fermi level.", "The resistivity times λ is 20.9 × 10⁻¹⁶ Ω m² along a, 21.2 along c and 35.1 along b, with a harmonic mean of 24.3."]}, "run_times": {"this_property": ["r²SCAN single point with band energies, 8 runs (20 atoms, 252 k-points, spin-polarised): from 68 s (bands at 106 k-points) to 3.8 min (bands at 320 k-points) on 16 vCPUs (AMD EPYC), summing to 17 min.", "BoltzTraP2, band interpolation and Boltzmann transport, 4 runs (20 atoms, 24 bands): from 4 s (44 irreducible k-points) to 6 s (640 irreducible k-points) on 4 vCPUs (Intel Xeon), summing to 19 s.", "Together these used 4.6 vCPU-hours."]}}